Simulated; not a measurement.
{"property": "binding of a point defect to a dislocation", "host": "AlAs", "host_structure": "zinc-blende", "dislocation": "90° Shockley partial", "burgers_vector": "1/6⟨112⟩, 2.32 Å long", "line": "⟨110⟩", "glide_plane": "{111}", "core": "Al core", "form": "glide set, with the double-period reconstruction", "defect": "Ni in place of Al", "series": ["Substitutes for Al, and its vacancy, at the 90° Shockley partial (Al core; double period) in AlAs, by defect", "Ni in place of Al at the dislocations of AlAs, by dislocation"], "definition": "The defect's energy in the perfect crystal less that at its best place found at the core, each over the same cell without it, so that a positive value means attraction. The defect is defined by the atoms added and removed, and may take any shape. The main value has the Fermi level at the middle of each method's own gap, and on each side the charge that HSE06 makes stable there, among those found. The cores' own bands keep their filling.", "cell": "A periodic cell of 576 atoms, 16.1 Å long along the line, has two straight dislocations of opposite sign, joined by a ribbon of intrinsic stacking fault. Each lies 20 Å from the nearest other, and the cell was strained to cancel its mean stress, except along the line. The two cores are chemically unlike, and can carry opposite charges, which shifts each one's electrostatic potential. One dislocation takes the defect.", "method": "Plane-wave PAW DFT in our DFT code, at 0 K, with no vibrations or spin–orbit coupling. Every run has a cutoff of 330 eV (the middle of its fade, and below the program's default for many elements), with our DFT code's larger frozen core for As, and Gaussian smearing of 0.01 eV. r²SCAN relaxed the structures, at its own lattice. The values in HSE06 and a dielectric-dependent r²SCAN hybrid (12.1% exact exchange, which is 1/ε∞ in r²SCAN) are single points on those. Each supercell's energy follows our DFT code's search for lower electronic states, magnetic ones included. The reference is a perfect supercell of 576 atoms with the same length along the line. Forces are under 0.02 eV/Å, at the k-point (¼, ¼, ¼). Charged cells have Kumagai and Oba's correction, with r²SCAN's static permittivity (a mean of 10.3), and the two cells are aligned by the potential at the atoms farthest from the cores. A charge counts only where our own test finds its carriers bound to the defect, and not spread through the cell or along a core. A carrier that only a hybrid's own relaxation would trap is missed.", "search": "At the core the learned potential PET-OMat made 64 relaxations, from unlike sites and from random leaps. At each charge of the main search another learned potential relaxed 44 starts. DFT relaxed 24 structures: the lowest of those and some sites picked for their strain or bonding, and at other charges its own lowest and some with a bond opened, and some for their likeness to the crystal's best. The perfect crystal was searched likewise, with 4 in DFT.", "known_errors": "This kind of calculation missed its small check against measurements. In Si, r²SCAN binds neutral O 44% and neutral B 90% more strongly than measured, and neutral Au 53% more weakly, though measurements average over sites. A weaker check of sites, mostly against images of nitride alloys, passed with 9 of 10: in eight cases in GaN, AlN and diamond (four from one experiment) r²SCAN puts the solute on the observed side of the core, as its size alone would, and in GaN it picks the dislocation that gathers more Al, but not the one that gathers more Mg. Binding energies in other hosts, and the charge levels, are unchecked. In 15 repeats, a cell with 1.8 times the atoms changed r²SCAN's binding by 0.025 eV (3%) on average, and by up to 0.08 eV (20%) for a charged dopant in GaAs. In 5, a longer line changed it by 0.016 eV (1%) on average. In 29 random cases, two searches from different seeds, one twice as wide and neither with exchanges of atoms, gave main values within 0.05 eV in 25. For a vacancy and an interstitial in SiC they differed by 0.6 and 0.7 eV (19 and 66%). In 6 cases the energy at some charge differed by over 0.1 eV, so the other charges and the levels are less sure. On 67 bindings in 14 semiconductors, r²SCAN in VASP differed by 0.024 eV (2%) on average, and at most by 0.18 eV (43%), for Cu in InP. That leaves out five in which VASP ended in another spin state, and those in which it gave no value. In 58 tests of r²SCAN, PBEsol and RPBE on small cells, these settings gave forces within 0.5% of those at 600 eV with the default cores.", "doubts": ["A charged defect's binding here includes the electrostatic potential of a charged line, which depends on the distance to the other core, and in a real crystal on its screening."], "charge": {"at_the_core": 2, "in_the_perfect_crystal": -1}, "binding_energy_eV": {"r²SCAN": 1.14, "HSE06": 1.29, "dielectric-dependent r²SCAN hybrid": 1.06}, "by_charge": {"+3": {"r²SCAN at the core": "3 As + 2 Al at 2.36–2.91 Å, 2.0 μB, but not stable while the clean core is neutral, so the core itself may hold these carriers", "r²SCAN in the perfect crystal": "not calculated"}, "+2": {"r²SCAN at the core": "3 As + 1 Al at 2.36–2.67 Å, 1.0 μB", "r²SCAN in the perfect crystal": "not calculated"}, "+1": {"r²SCAN at the core": "3 As + 1 Al at 2.28–2.53 Å, 0.0 μB", "r²SCAN in the perfect crystal": "4 As at 2.36–2.37 Å, 2.0 μB", "binding_eV": {"r²SCAN": 2.32}}, "0": {"r²SCAN at the core": "3 As + 1 Al at 2.32–2.48 Å, 1.0 μB", "r²SCAN in the perfect crystal": "4 As at 2.37–2.38 Å, 3.0 μB", "binding_eV": {"r²SCAN": 1.39, "HSE06": 1.69}}, "−1": {"r²SCAN at the core": "4 As at 2.40–2.46 Å, 2.0 μB, and metastable, as freeing carriers to a band gains 0.20 eV", "r²SCAN in the perfect crystal": "4 As at 2.38–2.40 Å, 2.0 μB"}, "−2": {"r²SCAN at the core": "not calculated", "r²SCAN in the perfect crystal": "4 As at 2.36–2.38 Å, 1.0 μB"}}, "charge_levels": {"about": "Transitions between the charges that count, in eV above the perfect crystal's valence edge, so with no shallow, hydrogen-like ones. HSE06 has only the charges that r²SCAN makes stable, or nearly so, in or near its gap, at the core or in the crystal. The core's are given only within the window in which the clean core stays neutral, as judged by the clean array's bands and by opening a bond to trap two carriers. Here it's narrowed by a deeper trap, which separate runs found by relaxing a guest's charged form without the guest.", "r²SCAN": {"crystal's_gap": 1.81, "in_the_perfect_crystal": {"0/−1": 0.66, "−1/−2": 1.76}, "window": [0.81, 1.29], "at_the_core": {"+2/+1": 0.91, "+1/0": 0.91}, "binding_eV_with_the_Fermi_level_at_the_window's_ends": [1.43, 0.76]}, "HSE06": {"crystal's_gap": 2.09, "in_the_perfect_crystal": {"0/−1": 0.47, "−1/−2": 1.93}, "window": [0.97, 1.68], "at_the_core": {"+2/0": 1.13}, "binding_eV_with_the_Fermi_level_at_the_window's_ends": [1.51, 0.48]}}, "by_place": {"about": "r²SCAN's binding at each unlike place that it relaxed, with the charge 0 there and in the perfect crystal.", "columns": ["x from the core's middle (Å)", "y", "the clean site's volume (% over the crystal's)", "nearest atoms", "binding (eV)"], "rows": [[2.8, 0.6, 6.2, "3 As + 1 Al at 2.32–2.48 Å, with 1 μB, for 3 in the crystal", 1.39], [-3.1, 0.6, 5.0, "3 As + 1 Al at 2.32–2.48 Å, with 1 μB, for 3 in the crystal", 1.36], [-0.6, 0.5, 1.8, "3 As + 1 Al at 2.28–2.51 Å, with 1 μB, for 3 in the crystal", 1.32], [0.4, 0.5, 2.3, "3 As + 1 Al at 2.28–2.52 Å, with 1 μB, for 3 in the crystal", 1.29], [-0.2, -2.7, 6.4, "4 As at 2.40–2.46 Å, with 1 μB, for 3 in the crystal", 0.44], [9.1, -9.4, 0.0, "4 As at 2.38–2.41 Å", "between the dislocations"], [-1.2, 3.8, -5.0, "4 As at 2.36–2.39 Å", 0.2]]}, "structures_in_r²SCAN": {"about": "Of the main states. Atoms are given in Å from the guest, with z along the line, and at the core y normal to {111}. The crystal's nearest neighbours are 2.46 Å apart. A Löwdin charge depends on its basis, and suits only a comparison of the two places.", "clean_core": {"period_ang": 8.03, "in_8.03_ang_of_line": {"rings_of_3_4_5_or_7_atoms": {"5": 4, "7": 8}, "atoms_without_their_four_usual_neighbours": {"Al bonded to 1 Al and 3 As": 4}}, "shortest_and_longest_bonds_ang": {"Al–As": [2.4, 2.6], "Al–Al": [2.57, 2.58]}, "least_and_greatest_bond_angle_deg": [92, 136]}, "at_the_core": {"ang_from_the_core's_middle": 0.9, "side": "the extra half-plane's (compressed)", "clean_site's_Voronoi_volume_percent_over_the_crystal's": 1.8, "clean_site's_neighbours": {"Al": 1, "As": 3}, "electron's_potential_energy_at_the_clean_site_over_the_far_atoms'_eV": 1.01, "nearest_atoms": "3 As + 1 Al at 2.36–2.67 Å", "ang_off_its_site": 0.45, "host_atoms_that_moved_over_0.3_bonds": 2, "Lowdin_charge_e": 0.63, "moment_added_to_the_cell_muB": 1.0, "guest's_Hirshfeld_moment_muB": 0.75, "charge_correction_eV": 0.28, "atoms": ["Ni 0.00 0.00 0.00", "As 0.83 -0.79 -2.07", "As 0.47 2.32 0.16", "As 0.63 -0.79 2.19", "Al -2.02 0.06 -1.74", "Al -2.10 0.04 2.08", "As -3.25 -0.93 0.17", "Al -0.49 3.29 -1.84", "Al 3.37 -0.08 -1.80", "Al 0.68 -3.28 -1.87", "Al -0.52 3.29 2.14", "Al 3.34 -0.04 2.23", "Al 0.63 -3.31 2.20", "As -2.74 2.41 -1.86", "Al 2.73 3.19 0.17", "As -2.76 2.40 2.19"]}, "in_the_perfect_crystal": {"nearest_atoms": "4 As at 2.38–2.40 Å", "ang_off_its_site": 0.11, "host_atoms_that_moved_over_0.3_bonds": 0, "Lowdin_charge_e": 0.86, "moment_added_to_the_cell_muB": 2.0, "guest's_Hirshfeld_moment_muB": 1.35, "charge_correction_eV": 0.07, "atoms": ["Ni 0.00 0.00 0.00", "As 1.13 -0.82 1.93", "As -0.07 2.39 -0.15", "As -2.28 -0.74 -0.14", "As 1.04 -0.74 -2.03", "Al -0.01 0.00 3.91", "Al 3.42 0.00 1.93", "Al -1.18 3.27 1.85", "Al 1.13 -3.24 1.94", "Al -3.48 0.01 1.85", "Al 2.21 3.26 -0.11", "Al -2.35 -3.19 -0.10", "Al 3.37 0.01 -2.09", "Al 1.11 -3.19 -2.09", "Al -0.04 0.02 -4.08", "Al -3.51 0.02 -2.09", "Al -1.20 3.30 -2.10"]}}, "run_times": ["r²SCAN relaxation of the host alone in the dipole's cell, with a search for lower electronic states, in our DFT code (576 atoms): 30 s on one H100.", "a search of a defect's sites and shapes, with the learned potential PET-OMat, 2 runs (576 atoms): 153 to 160 s each on 16 vCPUs (AMD EPYC, Intel Xeon).", "r²SCAN relaxation of the defect in the dipole's cell, with a search for lower electronic states, in our DFT code, 24 runs (576 atoms): 56 to 138 s each on one H100.", "relaxations with a learned potential, and not DFT, 8 runs (576 atoms): 3 to 10 s each on one shared H100.", "r²SCAN relaxation of the host after the guest has left, in the dipole's cell, with a search for lower electronic states, in our DFT code, 4 runs (576 atoms): 39 to 52 s each on one H100.", "HSE06 single point of the defect in the dipole's cell, with a search for lower electronic states, in our DFT code, 5 runs (576 atoms): 99 to 186 s each on one H100.", "HSE06 single point of the host alone in the dipole's cell, with a search for lower electronic states, in our DFT code (576 atoms): 49 s on one H100.", "r²SCAN relaxation of carriers that the clean core traps, in the dipole's cell, with a search for lower electronic states, in our DFT code, 2 runs (576 atoms): 29 to 52 s each on one H100.", "HSE06 single point of carriers that the clean core traps, in the dipole's cell, with a search for lower electronic states, in our DFT code (576 atoms): 49 s on one H100.", "dielectric-dependent r²SCAN hybrid single point of the defect in the dipole's cell, with a search for lower electronic states, in our DFT code (576 atoms): 125 s on one H100.", "dielectric-dependent r²SCAN hybrid single point of the host alone in the dipole's cell, with a search for lower electronic states, in our DFT code (576 atoms): 77 s on one H100.", "r²SCAN relaxation of the host alone in the perfect supercell, with a search for lower electronic states, in our DFT code (576 atoms): 24 s on one H100.", "r²SCAN relaxation of the defect in the perfect supercell, with a search for lower electronic states, in our DFT code, 4 runs (576 atoms): 46 to 82 s each on one H100.", "HSE06 single point of the defect in the perfect supercell, with a search for lower electronic states, in our DFT code, 4 runs (576 atoms): 89 to 192 s each on one H100.", "HSE06 single point of the host alone in the perfect supercell, with a search for lower electronic states, in our DFT code (576 atoms): 50 s on one H100.", "dielectric-dependent r²SCAN hybrid single point of the defect in the perfect supercell, with a search for lower electronic states, in our DFT code (576 atoms): 182 s on one H100.", "dielectric-dependent r²SCAN hybrid single point of the host alone in the perfect supercell, with a search for lower electronic states, in our DFT code (576 atoms): 72 s on one H100."]}